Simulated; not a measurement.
{"formula": "CuIn8", "space_group": "I4/mmm", "property": "relaxed structure and formation energy", "method": {"name": "r²SCAN", "program": "dft", "known_error": "On alloys and other crystals with few anions or none in our tests, it missed measured formation enthalpies by 0.05 eV per atom and volumes by 1.5% on average. Its competing phases and elements may have used any of our builds. Put on one zero, their energies agreed within 0.13 meV per atom in nine of ten, but about one magnetic run in fifty ended in another state."}, "notes": ["A learned potential took the relaxation's first steps, and DFT finished it. No distortion of lower symmetry was looked for, except any that an order of spins or orbitals brings, so the crystal may be unstable against one.", "The hull is built from a list of measured and predicted phases of these elements, in the same method. Most of those were relaxed by a learned potential and then loosely by DFT, which in a few left the potential's cell as it was.", "In our tests the cohesive energies of 22 transition metals missed by 0.4 eV per atom on average, and a compound carries its elements' errors in proportion.", "The states at the Fermi level are averaged over about 0.1 eV.", "A label such as In1 counts that element's sites, in the structure's order.", "The formation energy is relative to fcc Cu and tetragonal In.", "Our list of phases has no other structure of this formula, so none was compared."], "values": {"formation_energy_eV_per_atom": 0.084, "energy_above_hull_meV_per_atom": 123, "cohesive_energy_eV_per_atom": 2.48, "band_gap_eV": 0.0, "states_at_fermi_level_per_eV_per_atom": 0.4, "unenhanced_sommerfeld_coefficient_mJ_per_K2_per_mol_of_atoms": 0.94, "density_g_per_cm3": 7.51, "volume_Å3_per_atom": 24.12, "magnetic_order": "none", "dimensions_of_bonding": 3, "is_polar": false, "nearest_neighbours_Å": {"In–In": 3.08, "Cu–In": 3.14}, "neighbours": {"Cu": "12 In (8 at 3.14 and 4 at 3.16 Å) [cuboctahedron]", "In1": "10 In at 3.08 to 3.42 Å and 2 Cu at 3.14 Å [cuboctahedron]", "In2": "1 Cu at 3.16 Å and 11 In at 3.18 to 3.47 Å [cuboctahedron]"}, "lowest_mixture_of_other_formulas": [{"formula": "In", "space_group": "Cmce", "share_of_atoms": 0.667, "formation_energy_eV_per_atom": -0.019, "lies_below_the_elements_reference": true, "structure_is_by_analogy": true}, {"formula": "CuIn2", "space_group": "Fm-3m", "share_of_atoms": 0.333, "formation_energy_eV_per_atom": -0.078, "structure_is_by_analogy": true}], "energy_above_that_mixture_meV_per_atom": 123}, "structure": {"cell": {"a": 9.79, "c": 4.531}, "sites": [["Cu", "2a", 0, 0, 0], ["In", "8h", 0.3427, 0.3427, 0], ["In", "8i", 0.3229, 0, 0]], "relaxed_in": "r²SCAN", "before_relaxation": {"source": "a calculated one from the Alexandria database", "space_group": "I4/mmm", "cell": {"a": 10.05, "c": 4.527}, "sites": [["Cu", "2a", 0, 0, 0], ["In", "8h", 0.3434, 0.3434, 0], ["In", "8i", 0.324, 0, 0]]}}, "notes_on_the_results": {"notes": ["No moments survive from a start with parallel spins."]}, "run_times": {"relaxation_and_ground_state": ["The learned potential PET-MAD, first guess at the structure, which DFT may not use (9 atoms): 11 s on 4 vCPUs (AMD EPYC).", "r²SCAN single point, 4 runs (9 atoms): from 9 s (160 k-points, light settings) to 33 s (648 k-points) on 4 vCPUs (Intel Xeon), summing to 66 s.", "r²SCAN relaxation, 2 runs (9 atoms): 19 s (160 k-points, 4 steps) and 51 s (180 k-points, 12 steps) on 4 vCPUs (Intel Xeon).", "r²SCAN relaxation (9 atoms, 648 k-points, 10 steps): 33 s on 16 vCPUs (Intel Xeon).", "r²SCAN single point with band energies (9 atoms, 192 k-points, bands at 129 k-points): 15 s on 16 vCPUs (Intel Xeon).", "Together these used 23 vCPU-minutes."]}}